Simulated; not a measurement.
{"formula": "SrCa3Hf4O12", "space_group": "Pm", "property": "point defect", "of": {"defect": "Li on Sr's site"}, "method": {"name": "HSE06 supercell at one k-point, with the atoms held where r²SCAN left them after a search in PBEsol, and corrected for its size", "program": "VASP 6.6.1, with our DFT code for the band gap and the permittivities, and pydefect 0.10.1 for the correction", "known_error": "Only two deep acceptors' levels were checked, which were 0.06 and 0.13 eV deeper than measured; it binds localised holes less deeply than our study in r²SCAN, by up to 2 eV in the widest gaps."}, "notes": ["Charges from +3 to −1 were calculated, in a supercell of 80 atoms whose images lie 11.2 Å apart. There, at one mean-value k-point, away from Γ, VASP relaxed 16 defect structures with PBEsol, and then, with r²SCAN, the best at each charge that the defect held. A relaxation stops, often at its first step in the second functional, once it is predicted to gain under 4 meV more in the first or 8 meV in the second, and that gain is counted. One that runs out of steps may have up to 50 meV left. The size correction (after Kumagai and Oba) uses a static permittivity of 24 to 37 by axis.", "This Li has no valence electron left to give once the defect's charge is −1, so at +1 the further holes are on the host's atoms. Only the nearest neighbours are listed, so longer bonds may be left out.", "The remaining notes are on the crystal's structure and ground state.", "The gap in r²SCAN is typically 20 to 30% too narrow, by our tests."], "caution": "Some of these results are doubtful; see the notes after them.", "structure": {"cell": {"a": 5.61, "b": 8.022, "c": 5.752, "beta": 89.91}, "sites": [["Sr", "1a", -0.0015, 0, -0.0039], ["Ca", "1a", 0.4754, 0, 0.5063], ["Ca", "1b", 0.4986, 0.5, 0.415], ["Ca", "1b", 0.9782, 0.5, 0.9064], ["Hf", "2c", 0.4884, 0.2531, 0.9591], ["Hf", "2c", 0.9896, 0.2522, 0.4565], ["O", "1a", 0.5664, 0, 0.9201], ["O", "1a", 0.8894, 0, 0.4405], ["O", "1b", 0.0891, 0.5, 0.4894], ["O", "1b", 0.3858, 0.5, 1.0015], ["O", "2c", 0.1965, 0.2093, 0.7491], ["O", "2c", 0.2914, 0.1982, 0.2582], ["O", "2c", 0.6947, 0.3063, 0.6648], ["O", "2c", 0.7904, 0.3024, 0.1591]], "relaxed_in": "r²SCAN", "starting_structure": "a calculated one from the Materials Project"}, "values": {"host_band_gap_eV": 6.07, "stable_charges": [1, -1], "transition_levels": [{"charges": "+1/-1", "above_valence_band_eV": 0.75, "below_conduction_band_eV": 5.32}]}, "ground_state": {"method": "r²SCAN", "program": "our DFT code", "energy_above_hull_meV_per_atom": 8, "magnetic_order": "none"}, "notes_on_the_results": {"notes": ["VASP then ran HSE06 on three of the defect's structures and on the perfect cell, with the atoms held. Those are the states that were stable in r²SCAN or might become so, and the hybrid hasn't tested any other charge. The valence-band top is the perfect cell's highest level, moved by r²SCAN's step from its k-point to the true top, and the gap of 6.1 eV is HSE06's by our DFT code. These values leave out spin–orbit coupling, which narrows the ground state's gap by 0.08 eV.", "As the Fermi level rises through the gap, the defect's charge goes from +1 to −1. (+1/−1) lies 0.75 eV above the valence-band top and 5.32 eV below the conduction-band bottom. It takes more than one electron at once (negative U), and there the charge 0 lies 0.14 eV higher.", "Counting from the valence-band top, the study from r²SCAN's energies, in the same gap, has (+1/0) unsettled at 0.29 eV; (0/−1) at 0.91 eV. That study's energy at a charge of 0 isn't plain r²SCAN's, whose self-interaction tends to spread a carrier. The trapped hole's energy is taken from its orbital, as calculated in the same structure without that carrier.", "At a charge of −1, it has 4 O at 2.06 to 2.29 Å, where Sr had 8 O at 2.46 to 2.85 Å (of which 5 O are now 3.33 to 3.62 Å away), and lies 0.9 Å off the site. At a charge of +1, it has 4 O at 1.95 to 2.95 Å, where Sr had 8 O at 2.46 to 2.85 Å (of which 4 O are now 3.20 to 3.61 Å away), and lies 0.7 Å off the site, and one O atom has moved 1.5 Å off its site, and two O have formed a bond of 1.52 Å.", "At a charge of +1, HSE06 leaves a force of 0.7 eV/Å, net of any in the perfect cell, on an atom, so that state might gain up to some tenths of an eV by relaxing. With self-interaction taken out, the study in r²SCAN traps a hole 0.91 eV from the valence-band top, at a charge of 0. Methods can differ by half an eV or more on such a carrier, even on one structure.", "HSE06 often makes so wide a gap too narrow, by a few tenths of an eV or, in the widest, by over 2 eV, so levels may lie further from one edge or both than is given, and one just inside the true gap may be missed."]}, "run_times": {"this_property": ["Our DFT code, r²SCAN single point (20 atoms, 36 k-points): 23 s on 4 vCPUs (Intel Xeon).", "Our DFT code, HSE06 single point with band energies (20 atoms, 24 k-points, bands at 1 k-point): 90 s on 16 vCPUs (Intel Xeon).", "Our DFT code, r²SCAN single point with band energies (20 atoms, 84 k-points, bands at 4 k-points): 39 s on 4 vCPUs (Intel Xeon).", "Our DFT code, r²SCAN DFPT Γ-point phonons, permittivity and Born charges with their ground state (20 atoms, 36 k-points, further k-points of its own for the field's response): 93 s on 16 vCPUs (AMD EPYC).", "pydefect, finite-size charge corrections, 28 runs: 2 to 3 s each on 4 vCPUs (AMD EPYC), summing to 62 s.", "Its runs, timed or not, include those on the perfect crystal, and the semilocal search for the defect's structures."]}}